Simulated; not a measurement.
{"formula": "BaMn(BO3)2", "space_group": "R-3", "property": "magnetic ground state among collinear orders", "method": {"name": "r²SCAN+U (U = 1.7 eV on Mn)", "program": "dft", "known_error": "On oxides and halides with a U in our tests, it told rightly whether a magnet has a net moment or is an antiferromagnet in 158 of 184, missed measured ordered moments by 0.3 μB on average, and gave an order to 10 of 11 that really have none. Its competing phases and elements may have used one too. Put on one zero, their energies agreed within 0.13 meV per atom in nine of ten, but about one magnetic run in fifty ended in another state."}, "notes": ["The moments are spins alone, and a site's is that within a sphere whose radius is about 0.4 of its atom's shortest bond.", "In our tests on oxides, the gap in r²SCAN with a U missed measured ones by 0.5 eV on average, and was about as often too wide as too narrow."], "caution": "Some of these results are doubtful; see the notes after them.", "values": {"magnetic_order": "antiferromagnetic", "kind_of_order_is_decided_in_this_method": false, "net_moment_μB_per_formula_unit": 0.0, "site_moments_μB": {"Mn": [2.65, -2.65]}, "list_of_orders": [{"order": "the ground state's order (spins opposed in none of the Mn–Mn pairs at 4.87 Å and all at 6.40 Å)", "energy_meV_per_magnetic_atom": -0.3}, {"order": "spins opposed in none of the Mn–Mn pairs at 4.87 Å and half at 6.40 Å", "energy_meV_per_magnetic_atom": -0.2}, {"order": "parallel spins", "energy_meV_per_magnetic_atom": 0}, {"order": "spins opposed in 1/3 of the Mn–Mn pairs at 4.87 Å and 5/6 at 6.40 Å", "energy_meV_per_magnetic_atom": 3.4}]}, "structure": {"cell": {"a": 4.866, "c": 17.244}, "sites": [["Ba", "3a", 0, 0, 0], ["Mn", "3b", 0, 0, 0.5], ["B", "6c", 0, 0, 0.225], ["O", "18f", 0.0217, 0.4296, 0.8975]], "relaxed_in": "r²SCAN+U (U = 1.7 eV on Mn)", "starting_structure": "a calculated one from the Alexandria database"}, "ground_state": {"method": "r²SCAN+U", "program": "dft", "energy_above_hull_meV_per_atom": 21}, "notes_on_the_results": {"notes": ["By their coarse meshes of k-points, the list's energies can be several meV off.", "The magnetic order is undecided, since the lowest states are too close to rank with confidence. One of them has a net moment of 3.0 μB per formula unit, and the values are for another. Spins are parallel out to 4.87 Å, and opposed in all of the Mn–Mn pairs at 6.40 Å and in all at 8.04 Å. The spins form alternating (001) layers, 5.7 Å apart.", "This is the lowest state found from seven collinear starts. The list's distances and energies, per Mn, are from rougher runs with fewer k-points, on the structure relaxed from parallel spins. With the full k-points, and relaxed only where that promised a gain, this state lies 0.3 meV per Mn below parallel spins. Relaxing this order promised next to no gain, so its structure is the one to which the parallel start relaxed. The gap depends on the order: in r²SCAN+U and on the same k-points, another state, with a net moment of 3.0 μB per formula unit, has a gap that is 0.08 eV narrower. The list leaves out further states, from +7.1 up."]}}